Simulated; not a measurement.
{"formula": "YPtAs", "space_group": "P6_3/mmc", "property": "relaxed structure and formation energy", "method": {"name": "r²SCAN", "program": "our DFT code", "known_error": "On compounds other than oxides and halides in our tests, it missed measured formation enthalpies by 0.06 eV per atom and volumes by 1.6% on average. Its competing phases and elements may have used one too. Put on one zero, their energies agreed within 0.13 meV per atom in nine of ten, but about one magnetic run in fifty ended in another state."}, "notes": ["A learned potential took the relaxation's first steps, and DFT finished it. No distortion of lower symmetry was looked for, except any that an order of spins or orbitals brings, so the crystal may be unstable against one.", "The values with spin–orbit coupling rest on a further run, with no atom moved. All the others leave it out. In our tests on six compounds, our DFT code and VASP differed by 0.01 eV per atom on average in the coupling's effect on the formation energy.", "The hull is built from a list of measured and predicted phases of these elements, in the same method. Most of those were relaxed by a learned potential and then loosely by DFT, which in a few left the potential's cell as it was.", "In our tests the cohesive energies of 22 transition metals missed by 0.4 eV per atom on average, and a compound carries its elements' errors in proportion.", "The states at the Fermi level are averaged over about 0.1 eV.", "A label such as Y1 counts that element's sites, in the structure's order.", "The formation energy is relative to hcp Y (ferromagnetic in r²SCAN, unlike the real metal; the moments lower that metal by about 40 meV per Y atom), fcc Pt and black As (not its usual form)."], "structure": {"cell": {"a": 4.268, "c": 15.354}, "sites": [["Y", "2a", 0, 0, 0], ["Y", "2b", 0, 0, 0.25], ["Pt", "4f", "1/3", "2/3", 0.1346], ["As", "4f", "1/3", "2/3", 0.6172]], "relaxed_in": "r²SCAN", "before_relaxation": {"source": "a calculated one from the Materials Project", "space_group": "P6_3/mmc", "cell": {"a": 4.264, "c": 15.426}, "sites": [["Y", "2a", 0, 0, 0], ["Y", "2b", 0, 0, 0.25], ["Pt", "4f", "1/3", "2/3", 0.1347], ["As", "4f", "1/3", "2/3", 0.6168]]}}, "values": {"formation_energy_eV_per_atom": -1.38, "energy_above_hull_meV_per_atom": 0, "cohesive_energy_eV_per_atom": 5.6, "band_gap_eV": 0.0, "states_at_fermi_level_per_eV_per_atom": 0.23, "unenhanced_sommerfeld_coefficient_mJ_per_K2_per_mol_of_atoms": 0.55, "density_g_per_cm3": 9.84, "volume_Å3_per_atom": 20.19, "magnetic_order": "none", "formation_energy_with_spin_orbit_eV_per_atom": -1.361, "band_gap_with_spin_orbit_eV": 0.0, "states_at_fermi_level_with_spin_orbit_per_eV_per_atom": 0.24, "dimensions_of_bonding": 3, "is_polar": false, "nearest_neighbours_Å": {"Pt–As": 2.48, "Y–Pt": 3.04, "Y–As": 3.05}, "neighbours": {"Y1": "6 As at 3.05 Å and 6 Pt at 3.22 Å [YAs₆ octahedron]", "Y2": "6 Pt at 3.04 Å and 6 As at 3.20 Å [YAs₆ trigonal prism]", "Pt": "3 As at 2.48 Å and 6 Y (3 at 3.04 and 3 at 3.22 Å) [PtAs₃ trigonal plane]", "As": "3 Pt at 2.48 Å and 6 Y (3 at 3.05 and 3 at 3.20 Å)"}, "shortest_distances_of_other_pairs_Å": {"Pt–Pt": 3.54, "Y–Y": 3.84}, "lowest_mixture_of_other_formulas": [{"formula": "YAs", "space_group": "Fm-3m", "share_of_atoms": 0.476, "formation_energy_eV_per_atom": -1.816, "structure_is_from": "the Materials Project"}, {"formula": "YPt3", "space_group": "Pm-3m", "share_of_atoms": 0.381, "formation_energy_eV_per_atom": -1.057, "structure_is_from": "the Materials Project"}, {"formula": "PtAs2", "space_group": "Pa-3", "share_of_atoms": 0.143, "formation_energy_eV_per_atom": -0.592, "structure_is_from": "the Materials Project"}], "energy_above_that_mixture_meV_per_atom": -28}, "notes_on_the_results": {"notes": ["Through its 6 As, each Y shares faces with 2 Y, edges with 6 Y and 6 Pt, and corners with 12 Y (Y–As–Y 133°) and 6 Pt. Through its 3 As, Pt shares edges with 6 Y, and corners with 6 Y and 6 Pt (Pt–As–Pt 119°).", "Another structure of this formula, one built by analogy with a form of YPtP, in space group P-6m2, lies 13 meV per atom above the crystal.", "The relaxed crystal is itself among the listed phases, one from the Materials Project, and the Materials Project or the COD lists a sample in its space group.", "No lower state came from starting with parallel spins.", "Its electrons could fill whole bands, but these overlap the next by at least 1.33 eV."]}, "run_times": {"relaxation_and_ground_state": ["Our DFT code, r²SCAN single point, 5 runs (12 atoms): from 8 s (192 k-points, light settings) to 24 s (54 k-points, spin-polarised) on 4 vCPUs, summing to 84 s.", "Our DFT code, r²SCAN relaxation (12 atoms, 243 k-points, 4 steps): 9 s on 16 vCPUs (AMD EPYC).", "Our DFT code, r²SCAN single point with band energies (12 atoms, 243 k-points, bands at 101 k-points): 9 s on 16 vCPUs (AMD EPYC).", "Our DFT code, r²SCAN single point with density of states (12 atoms, 98 k-points, 784-point k-mesh for the density of states): 18 s on 4 vCPUs (AMD EPYC).", "Our DFT code, r²SCAN+SOC single point with density of states (12 atoms, 98 k-points, 784-point k-mesh for the density of states): 24 s on 16 vCPUs (AMD EPYC).", "Together these used 18 vCPU-minutes."]}}